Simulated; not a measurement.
{"formula": "Ti9In2Ga", "space_group": "P4/mmm", "property": "magnetic moments under pressure", "method": {"name": "r²SCAN, from cells of slightly less and more volume with the shape and atoms relaxed, at 0 K", "program": "dft", "known_error": "In our tests of r²SCAN on three strongly magnetic metals, the net moment's fall with pressure was within 12% of the measured one in two of them, but three times too small in YFe₂, and in 29 crystals whose d ln m/d ln V was 1 or more, another meta-GGA found no magnetic order in half, and typically differed by a factor of two in the rest."}, "notes": ["The remaining notes are on the crystal's structure and ground state.", "r²SCAN can give a metal moments that are too large, or that the real one lacks, and can choose the wrong order."], "structure": {"cell": {"a": 4.171, "c": 12.457}, "sites": [["Ti", "1a", 0, 0, 0], ["Ti", "2e", 0, 0.5, 0.5], ["Ti", "2g", 0, 0, 0.3267], ["Ti", "4i", 0, 0.5, 0.1573], ["In", "2h", 0.5, 0.5, 0.3291], ["Ga", "1c", 0.5, 0.5, 0]], "relaxed_in": "r²SCAN", "starting_structure": "a calculated one from the Alexandria database"}, "values": {"log_moment_slope_with_log_volume": 0.93, "hydrostatic_bulk_modulus_GPa": 101}, "ground_state": {"method": "r²SCAN", "program": "dft", "energy_above_hull_meV_per_atom": 15, "magnetic_order": "ferromagnetic"}, "notes_on_the_results": {"notes": ["With 2% less and more volume (steps of 0.02 in ln V), and the shape and atoms relaxed, in the same magnetic order, the pressure changes by +2.10 and −1.95 GPa, which is a bulk modulus of 101 GPa. Each 1% of volume changes a by 0.34% and c by 0.33%.", "The integral of the spin density's size, which is 1.17 μB per atom, changes by −1.95% when squeezed and by +1.77% when stretched, so d ln m/d ln V is 0.93. The net moment changes by −0.239 and +0.213 μB per formula unit."]}, "run_times": {"this_property": ["r²SCAN relaxation in a fixed cell, 7 runs (12 atoms, 392 k-points, spin-polarised): from 28 s (1 step) to 1.7 min (4 steps) on 16 vCPUs (Intel Xeon), summing to 6.1 min."]}}